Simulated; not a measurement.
{"formula": "Zn2ICl3", "space_group": "Pmm2", "property": "band gap", "method": {"name": "HSE06, without phonons or spin–orbit coupling, but for the values that name the coupling", "program": "dft", "known_error": "In our tests on 31 oxides and halides of Zn, Cd, Ga, In, Ge, Sn or Sb, HSE06's gap was nearly always narrower than the measured one, by 0.55 eV on average."}, "notes": ["The change that spin–orbit coupling makes to the gap is from HSE06 made self-consistent with it.", "Coordinates of k are in the reciprocal axes of the conventional cell."], "structure": {"cell": {"a": 3.79, "b": 3.9, "c": 10.717}, "sites": [["Zn", "1a", 0, 0, 0], ["Zn", "1d", 0.5, 0.5, 0.4624], ["I", "1b", 0, 0.5, 0.8429], ["Cl", "1b", 0, 0.5, 0.3438], ["Cl", "1c", 0.5, 0, 0.122], ["Cl", "1c", 0.5, 0, 0.5778]], "relaxed_in": "r²SCAN+rVV10", "starting_structure": "a calculated one from the Open Quantum Materials Database"}, "values": {"band_gap_eV": 2.81, "gap_type": "indirect", "valence_top_at": "zone-boundary point k = (0, 0.5, 0)", "conduction_bottom_at": "Γ", "least_direct_gap_eV": 3.19, "least_direct_gap_at": "Γ", "band_gap_with_spin_orbit_eV": 2.79, "least_direct_gap_with_spin_orbit_eV": 3.05}, "ground_state": {"method": "r²SCAN+rVV10", "program": "dft", "energy_above_hull_meV_per_atom": 33, "band_gap_eV": 2.1, "band_gap_with_spin_orbit_eV": 2.08, "magnetic_order": "none"}, "run_times": {"this_property": ["HSE06 single point with band energies, 2 runs (6 atoms): 6 s (36 k-points, bands at 1 k-point) and 16 s (72 k-points, bands at 3 k-points) on 16 vCPUs.", "HSE06+SOC single point with band energies (6 atoms, 36 k-points, bands at 1 k-point): 54 s on 16 vCPUs (Intel Xeon).", "Together these used 20 vCPU-minutes."]}}